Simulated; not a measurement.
{"fragment": "Ru(CH2CHCHCH2)(PhEt)", "formula": "RuC12H16", "abbreviations": {"PhEt": "ethylbenzene, C8H10"}, "face": "Ru(0001)", "about": "Part of a network of reactions for the thermal atomic layer deposition of Ru on itself. The slab was cut from the crystal at rev-vdW-DF2's lattice (a = 2.711, c = 4.276 Å), and is 6.4 Å thick, with its lowest 50% of atoms held. In rev-vdW-DF2's tests of this slab with Cl, CO and an adatom, a finer k-mesh than the energies' moved an energy of adsorption by up to 0.01 eV (0.5%), a wider cell (where the site was the same) by 0.01 eV (0.6%), and more held layers by 0.07 eV (3.3%), where the percentages are of those energies' mean size.", "method": "Plane-wave PAW DFT. rev-vdW-DF2 made the structures and vibrations, from starts that learned potentials proposed, and r²SCAN+rVV10, optB88-vdW and RPBE are single points on those structures. optB88-vdW is close kin to rev-vdW-DF2, so their agreement shows little, and RPBE has no dispersion, so it binds large fragments too weakly. A star marks what is adsorbed. Each fragment is alone in its cell on a clean face, where a film that grows is crowded and rough. Energies are electronic, with no zero-point energy unless they say so. The slab is Ru100, with its lowest 50 atoms held, in a cell of 1.59 nm² by 25 Å, with a dipole correction. Its k-mesh is 2×2 shifted for structures and 3×3 shifted for energies, which are extrapolated from a Gaussian smearing of 0.2 eV. Each energy had a search for lower electronic states. rev-vdW-DF2's also tested for a magnet, and the other methods have spin only where it found one. Free molecules and solids were relaxed in rev-vdW-DF2 too, in cells and meshes of their own, and each method has one cutoff for them and the slab. Atoms count as bonded within 1.22 times the sum of their covalent radii plus 0.1 Å, and hollows of different stacking aren't told apart. Wavenumbers are with the slab held still, so by the reduced mass the stretch of a bond to one of its atoms is too low, by up to about half where that atom is much the lighter.", "search": "The learned potential PET-MAD relaxed 112 starts, which were made by bringing the free molecule down onto the face, so a form that lies behind a barrier isn't among them. It then tried 96 changes to the lowest. Another learned potential relaxed 144 more starts. DFT relaxed 6 of the proposed structures. Its state came from none of those searches' starts, but from a second search or a saddle's descent.", "known_errors": ["Against 9 binding energies of H, O and small molecules on Ru, Rh and Ir, derived from measurements, the mean absolute error was 0.33 eV (29% of the mean size) in rev-vdW-DF2, 0.49 (43%) in r²SCAN+rVV10, 0.33 (29%) in optB88-vdW and 0.29 (25%) in RPBE. In rev-vdW-DF2, all of them were too strong. RPBE's error is mostly that of NH₃ and two alkanes, which it binds too weakly or not at all. In rev-vdW-DF2, 7 differences between them of over 0.2 eV (0.61 on average) were 25% off, and 100% had the right sign. So rev-vdW-DF2 missed our pass mark (0.2 eV and 25%, with differences under 50% off and 85% right in sign). Trends between faces are barely tested. No measured case had a halogen, a precursor or a large ligand, or was on Mo or a compound.", "In all 26 whole reactions that were checked against tabulated enthalpies (of metal halides, carbonyls and RuO₄), all four methods put the way from the gaseous precursor to the film too far uphill, by a mean 1.6 to 1.9 eV a molecule (47% to 57% of the mean size). Their spread doesn't show this error, and how it's shared among the steps is unknown.", "A random 75 early fragments were searched again, about three times as hard and from another seed. In rev-vdW-DF2 that found a state over 0.1 eV lower (3% of a mean formation energy) in 6 of them, by at most 0.8 eV. The larger ones among them had had about 50 to 65 starts on PET-MAD, where later ones have 112."], "adsorption_energy_eV": {"reaction": "Ru(CH2CHCHCH2)(PhEt)(g) → Ru(CH2CHCHCH2)(PhEt)*", "rev-vdW-DF2": -3.52, "r²SCAN+rVV10": -4.01, "optB88-vdW": -3.41, "RPBE": -0.74, "range": "3.27 eV, 112% of their mean size (0.60 eV without RPBE)", "signs": "agree"}, "formation_energy_eV": {"reaction": "Ru(solid) + 12 CH4(g) → Ru(CH2CHCHCH2)(PhEt)* + 16 H2(g)", "rev-vdW-DF2": 9.56, "r²SCAN+rVV10": 10.59, "optB88-vdW": 9.61, "RPBE": 13.88, "range": "4.32 eV, 40% of their mean size (1.03 eV without RPBE)", "signs": "agree"}, "desorption": {"about": "Whole, by detailed balance with an ideal gas, assuming that every collision sticks with no barrier, on 15 sites a nm². It may react sooner. The adsorbate's atoms vibrate harmonically on a rigid slab, with imaginary modes and those under 50 cm⁻¹ raised to that, which understates the entropy of what is loosely bound.", "°C": [200, 300, 400], "rev-vdW-DF2_zero_point_change_on_adsorbing_eV": -0.14, "free_energy_of_adsorption_at_10_Pa_eV": {"rev-vdW-DF2": [-2.24, -1.96, -1.68], "r²SCAN+rVV10": [-2.73, -2.45, -2.17], "optB88-vdW": [-2.13, -1.85, -1.57], "RPBE": [0.54, 0.83, 1.1]}, "log10_rate_constant_per_s": {"rev-vdW-DF2": [-20.2, -13.6, -9.0], "r²SCAN+rVV10": [-25.4, -17.9, -12.6], "optB88-vdW": [-19.0, -12.6, -8.1], "RPBE": [9.5, 10.9, 11.9], "range": [34.9, 28.8, 24.5], "range_without_RPBE": [6.4, 5.3, 4.5]}}, "in_rev-vdW-DF2": {"bonded": "Ru to 3 Ru; C to 1 Ru (×6)", "bonds_to_the_slab_Å": {"Ru1–Ru(s)": [2.53, 2.58, 2.6], "C19–Ru(s)": [2.36], "C20–Ru(s)": [2.22], "C22–Ru(s)": [2.22], "C24–Ru(s)": [2.19], "C26–Ru(s)": [2.32], "C28–Ru(s)": [2.2]}, "own_bonds_Å": {"Ru1–C2": 2.23, "Ru1–C5": 2.19, "C2–C5": 1.42, "Ru1–C7": 2.19, "C5–C7": 1.43, "Ru1–C9": 2.23, "C7–C9": 1.42, "C12–C16": 1.53, "C16–C19": 1.51, "C19–C20": 1.43, "C20–C22": 1.48, "Ru1–H23": 1.98, "C22–H23": 1.15, "C22–C24": 1.48, "C24–C26": 1.43, "C19–C28": 1.46, "C26–C28": 1.46}, "bader_charge_e": -0.36, "bader_charges_e": {"Ru1": 0.33, "C2": -0.12, "C5": -0.1, "C7": -0.1, "C9": -0.12, "C12": 0.03, "C16": 0.04, "C19": -0.08, "C20": -0.11, "C22": -0.13, "C24": -0.11, "C26": -0.11, "C28": -0.11}, "work_function_eV": {"clean": 5.29, "with_it": 4.13}, "d_band_centre_of_the_bonded_atoms_when_clean_eV": -1.46, "largest_move_of_a_slab_atom_Å": 0.15, "wavenumbers_cm-1": "30 51 56 77 85 106 112 120 139 141 143 201 217 283 303 319 321 339 356 416 421 449 462 472 505 550 606 618 699 728 742 754 778 788 821 847 854 873 881 904 912 916 923 924 949 1005 1018 1024 1034 1039 1063 1113 1145 1165 1203 1229 1233 1272 1324 1332 1348 1354 1362 1364 1382 1418 1426 1440 1444 1456 1459 2435 2521 2944 2945 3001 3011 3021 3025 3026 3028 3031 3037 3053 3068 3110 3112", "poses_and_their_eV_above_it_on_the_structures_mesh": [["Ru to 3 Ru; C to 1 Ru (×6)", 0.0], ["Ru to 3 Ru; C to 1 Ru (×6)", 0.16], ["Ru to 3 Ru; C to 1 Ru (×4); C to 2 Ru", 0.38], ["Ru to 3 Ru; C to 1 Ru (×5)", 0.4], ["Ru to 3 Ru; H to 1 Ru; C to 1 Ru (×4)", 0.55], ["Ru to 3 Ru; C to 1 Ru (×2); C to 2 Ru", 0.65]], "structure_Å": "Ru1 0.00 0.00 2.06; C2 -1.47 -1.26 3.17; H3 -1.20 -2.29 2.96; H4 -2.54 -1.04 3.07; C5 -0.71 -0.47 4.08; H6 -1.19 0.33 4.65; C7 0.71 -0.55 4.05; H8 1.29 0.19 4.61; C9 1.34 -1.43 3.13; H10 0.94 -2.43 2.95; H11 2.42 -1.35 3.00; C12 2.39 6.06 4.14; H13 2.14 5.24 4.83; H14 1.61 6.83 4.22; H15 3.35 6.50 4.46; C16 2.51 5.52 2.70; H17 3.37 4.84 2.62; H18 2.76 6.44 2.07; C19 1.26 4.83 2.21; C20 1.23 3.41 2.19; H21 2.12 2.88 2.55; C22 -0.02 2.63 2.11; H23 -0.04 1.80 2.90; C24 -1.26 3.43 2.16; H25 -2.16 2.94 2.52; C26 -1.22 4.86 2.14; H27 -2.13 5.40 2.44; C28 0.03 5.61 2.14; H29 0.01 6.57 2.67; Ru(s) -1.39 -0.81 0.04; Ru(s) 1.42 -0.81 0.04; Ru(s) 0.01 1.63 0.13; Ru(s) 1.43 3.92 0.04; Ru(s) -1.41 3.92 0.02; Ru(s) 0.02 6.24 0.03"}, "notes_on_the_results": {"doubts": ["It is 0.16 eV higher in rev-vdW-DF2 in the lowest pose found with no bond past the usual limit."]}, "run_times": ["a search for a fragment's poses with the learned potential PET-MAD (129 atoms): 1,349 s on 16 vCPUs (AMD EPYC).", "relaxations with a learned potential, and not DFT (129 atoms): 26 s on one shared H100.", "rev-vdW-DF2 relaxation of a slab, 7 runs (100 to 129 atoms): 82 to 2,903 s each on 16 vCPUs (AMD EPYC, Intel Xeon).", "rev-vdW-DF2 single point on a slab, with a search for lower electronic states, 3 runs (100 to 129 atoms): 47 to 1,556 s each on 16 vCPUs (AMD EPYC, Intel Xeon).", "r²SCAN+rVV10 single point on a slab, with a search for lower electronic states, 2 runs (100 to 129 atoms): 266 to 406 s each on 16 vCPUs (AMD EPYC).", "optB88-vdW single point on a slab, with a search for lower electronic states, 2 runs (100 to 129 atoms): 78 to 564 s each on 16 vCPUs (AMD EPYC, Intel Xeon).", "RPBE single point on a slab, with a search for lower electronic states, 2 runs (100 to 129 atoms): 54 to 203 s each on 16 vCPUs (AMD EPYC, Intel Xeon).", "rev-vdW-DF2 force constants of an adsorbate by finite differences in the DFT code, 5 runs (129 atoms): 1,200 to 2,757 s each on 16 vCPUs (AMD EPYC, Intel Xeon)."]}